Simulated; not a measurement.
{"formula": "C12H13CuN3O6", "space_group": "P-1", "property": "Bader charges", "method": {"name": "r²SCAN+rVV10, with Bader's analysis of the density", "program": "our DFT code", "known_error": "In our tests on over 100 crystals, our DFT code's and VASP's mean charges of an element differed by 0.01 e in the median, and by about 0.3 e at most, in perchlorates, where our DFT code's match a calculation with all the electrons."}, "notes": ["Sites are numbered by element in the order of the structure's list, and are given only where an element's atoms differ by 0.05 e or more.", "A Bader charge is not an oxidation state: in a salt it's usually smaller, and in an alloy it also counts how the atoms share the space.", "Our own script averages the atoms' charges, and gives any maximum of the density on a bond between two like atoms of a non-metal or metalloid to those atoms.", "The remaining notes are on the crystal's structure and ground state.", "Without a U, the gap in r²SCAN+rVV10 of a compound with moments on an open d shell can be several times too narrow.", "r²SCAN+rVV10 can choose the wrong magnetic order, or give one to a crystal that really has none."], "caution": "The crystal's structure or ground state is in some doubt; see the notes after the results.", "values": {"mean_charges_e": {"N": -0.59, "H": 0.26, "Cu": 1.19, "C": 0.22, "O": -0.91}, "charges_of_unlike_sites_e": {"N1": 0.87, "N2": -1.35, "N3": -1.31, "H1": 0.08, "H2": 0.08, "H3": 0.63, "H4": 0.62, "H5": 0.14, "H6": 0.09, "H7": 0.08, "H8": 0.1, "H9": 0.07, "H10": 0.64, "H11": 0.13, "H12": 0.65, "H13": 0.09, "C1": 0.0, "C2": -0.01, "C3": 0.66, "C4": 0.51, "C5": -0.04, "C6": -0.03, "C7": 0.01, "C8": 0.41, "C9": 0.55, "C10": -0.05, "C11": 0.68, "C12": -0.05, "O1": -0.52, "O2": -0.64, "O3": -1.25, "O4": -0.57, "O5": -1.24, "O6": -1.21}, "mean_basin_volumes_Å3": {"N": 10.1, "H": 4.8, "Cu": 10.4, "C": 10.1, "O": 16.3}}, "structure": {"cell": {"a": 7.542, "b": 8.667, "c": 10.983, "alpha": 101.85, "beta": 103.92, "gamma": 102.77}, "sites": [["N", "2i", 0.0714, 0.1172, 0.2917], ["N", "2i", 0.2712, 0.5541, 0.037], ["N", "2i", 0.3017, 0.7496, 0.2559], ["H", "2i", 0.0752, 0.4063, 0.3157], ["H", "2i", 0.1137, 0.6139, 0.5238], ["H", "2i", 0.1166, 0.9105, 0.9513], ["H", "2i", 0.1608, 0.9946, 0.1007], ["H", "2i", 0.1382, 0.3489, 0.0895], ["H", "2i", 0.1428, 0.2339, 0.8817], ["H", "2i", 0.1761, 0.1553, 0.6592], ["H", "2i", 0.2644, 0.9086, 0.5498], ["H", "2i", 0.3379, 0.3657, 0.5711], ["H", "2i", 0.3197, 0.9754, 0.7867], ["H", "2i", 0.3844, 0.9869, 0.3705], ["H", "2i", 0.4704, 0.9046, 0.8617], ["H", "2i", 0.4715, 0.6581, 0.7019], ["Cu", "2i", 0.3801, 0.7898, 0.102], ["C", "2i", 0.1461, 0.5353, 0.3333], ["C", "2i", 0.1659, 0.6508, 0.4476], ["C", "2i", 0.2021, 0.4811, 0.1139], ["C", "2i", 0.2151, 0.5884, 0.2379], ["C", "2i", 0.2144, 0.3253, 0.8419], ["C", "2i", 0.2347, 0.2816, 0.7187], ["C", "2i", 0.2521, 0.8155, 0.4636], ["C", "2i", 0.2842, 0.4907, 0.9146], ["C", "2i", 0.3185, 0.8601, 0.3647], ["C", "2i", 0.3248, 0.4025, 0.6684], ["C", "2i", 0.3804, 0.6138, 0.8659], ["C", "2i", 0.3976, 0.5659, 0.7399], ["O", "2i", 0.083, 0.1244, 0.4066], ["O", "2i", 0.092, 0.9233, 0.7931], ["O", "2i", 0.1357, 0.8892, 0.0372], ["O", "2i", 0.2162, 0.1498, 0.2541], ["O", "2i", 0.4566, 0.9848, 0.8084], ["O", "2i", 0.4526, 0.7666, 0.9402]], "relaxed_in": "r²SCAN+rVV10", "starting_structure": "a measured one from the Crystallography Open Database"}, "ground_state": {"method": "r²SCAN+rVV10", "program": "our DFT code", "energy_above_hull_meV_per_atom": 322, "magnetic_order": "antiferromagnetic"}, "notes_on_the_results": {"notes": ["The remaining notes are on the crystal's structure and ground state.", "The crystal's relaxation moved far from the starting structure.", "Its volume ends 7% smaller than in the measured structure from which it began. The calculation leaves out thermal and zero-point expansion."]}, "run_times": {"this_property": ["Our DFT code, r²SCAN+rVV10 single point with Bader charges (70 atoms, 60 k-points, spin-polarised): 7.1 min on 16 vCPUs (Intel Xeon)."]}}